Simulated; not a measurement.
{"formula": "Sc8As3PS4", "space_group": "R-3m", "property": "orbital make-up of the electronic states", "method": {"name": "r²SCAN, with Löwdin's projections of the states", "program": "our DFT code", "known_error": "In our tests on 61 crystals, our DFT code and VASP agreed within 0.05 eV on a centre and 1 point on a share nine times in ten, but another choice of orbitals often changes a share by 10 to 60% of itself, and typically moves a centre by 0.1 eV, or by 0.3 for an early metal's d and 0.7 for a metal's p."}, "notes": ["Our DFT code projects the states on free atoms' orbitals, made orthogonal by Löwdin's method, and our own script averages over energy, so counts and shares are approximate.", "A shell's centre is the mean energy of the middle 80% of its filled states, over all its element's atoms, and its marks are the means around their 10% and 90% points. Its count includes its share of the bonds, so a formally empty shell has one too.", "Energies are from the Fermi level, and states are counted down to −17 eV. A shell may have gaps between its marks, so its centre is a mean and needn't be a level. Weight in a distant band can pull a mark far out, and the centre too.", "Densities of states are of both spins, and are converged to about 5%, except beside narrow peaks and in dips. Those at the Fermi level are averaged over about 0.1 eV, so beside a steep edge they take in its tail.", "The rest of the states lies in shells that aren't named, such as most elements' outer s, or in no orbital, as between the atoms. Most metals' empty p shells aren't projected on, so their neighbours' counts and shares take in part of that weight.", "The d shell of Sc is wide enough to take in part of the neighbours' states, so its weight in the filled states and at the Fermi level can be too high."], "structure": {"cell": {"a": 7.541, "c": 18.449}, "sites": [["Sc", "6c", 0, 0, 0.2506], ["Sc", "18h", 0.1635, 0.8365, 0.5824], ["As", "9d", 0.5, 0, 0.5], ["P", "3b", 0, 0, 0.5], ["S", "3a", 0, 0, 0], ["S", "9e", 0.5, 0, 0]], "relaxed_in": "r²SCAN", "starting_structure": "a calculated one from the Alexandria database"}, "values": {"filled_shells": {"Sc 3d": {"electrons_per_atom": 1.9, "centre_eV": -3.46, "lower_mark_eV": null, "upper_mark_eV": -0.4}, "As 4s": {"electrons_per_atom": 1.6, "centre_eV": -11.64, "lower_mark_eV": -12.1, "upper_mark_eV": -10.6}, "As 4p": {"electrons_per_atom": 4.1, "centre_eV": -3.42, "lower_mark_eV": -5.3, "upper_mark_eV": -2.3}, "P 3p": {"electrons_per_atom": 4.1, "centre_eV": -3.59, "lower_mark_eV": -5.3, "upper_mark_eV": -2.5}, "S 3p": {"electrons_per_atom": 4.8, "centre_eV": -5.34, "lower_mark_eV": -6.4, "upper_mark_eV": -3.8}}, "states_at_the_fermi_level_per_eV_per_atom": 0.36, "mean_states_per_eV_per_atom_in_ranges_from_the_fermi_level": {"−1.5 to 0 eV": 0.17, "−0.3 to 0 eV": 0.33, "0 to 0.3 eV": 0.42, "0 to 1.5 eV": 0.78}, "shares_at_the_fermi_level_percent": {"Sc 3d": 85, "S 3p": 4, "As 4p": 4, "P 3p": 1, "the rest": 6}, "states_at_the_fermi_level_per_eV_per_atom_of_its_element": {"Sc 3d": 0.62, "As 4s": 0.003, "As 4p": 0.074, "P 3p": 0.055, "S 3p": 0.057}}, "ground_state": {"method": "r²SCAN", "program": "our DFT code", "energy_above_hull_meV_per_atom": 9, "magnetic_order": "none"}, "notes_on_the_results": {"notes": ["Part of Sc 3d lies far down, among the s bands, which pull its lower mark down to −8.8 eV, so that isn't given as a value.", "Within 1.5 eV of the Fermi level the density of states, per eV and atom and averaged over about 0.1 eV, is highest (1.42) at the upper end of that range. Within 1.5 eV of the Fermi level it is lowest (0.040) at −1.45 eV."]}, "run_times": {"this_property": ["Our DFT code, r²SCAN single point with density of states (16 atoms, 6×6×6 k-mesh, 11×11×11 k-mesh for the density of states): 33 s on 16 vCPUs (AMD EPYC)."]}}